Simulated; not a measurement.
{"formula": "Be2PH", "space_group": "Pm", "property": "refractive index and optical absorption", "method": {"name": "r²SCAN by independent particles, moved to HSE06's gap, without excitons, local fields, phonons or spin–orbit coupling", "program": "dft", "known_error": "In our tests on 54 crystals with direct gaps over 1.2 eV, it missed the refractive index measured below the gap by 3% on average, while Abbe numbers were about a quarter too high, and absorption near the edge was often only half the measured."}, "notes": ["The onsets share the error of HSE06's gap. In our tests on 150 semiconductors to which it gave 1 to 4 eV, HSE06 missed the measured gap by 0.3 eV on average, and was up to about 1 eV too narrow in ionic ones.", "The remaining notes are on the crystal's structure and ground state.", "The gap in r²SCAN is typically 20 to 30% too narrow, by our tests."], "values": {"refractive_index_at_long_wavelengths": 2.62, "electronic_permittivity": 6.89, "refractive_index_at_589_nm": 2.77, "refractive_index_at_589_nm_by_polarisation": {"at 33° from c": 2.56, "at 53° from a": 2.8, "along b": 2.95}, "birefringence_at_long_wavelengths": 0.325, "birefringence_at_589_nm": 0.394, "abbe_number": 15, "onset_of_direct_absorption_at_1_per_μm_eV": 3.76, "onset_above_band_gap_eV": 0.7, "onset_of_direct_absorption_at_10_per_μm_eV": 4.32, "direct_absorption_at_589_nm_per_μm": 0, "efficiency_of_an_ideal_solar_cell_0.5_μm_thick_by_direct_absorption_percent": 1.0}, "structure": {"cell": {"a": 4.626, "b": 3.516, "c": 5.8, "beta": 110.17}, "sites": [["Be", "1a", 0, 0, 0], ["Be", "1a", 0.4352, 0, 0.7766], ["Be", "1b", 0.0713, 0.5, 0.3125], ["Be", "1b", 0.6108, 0.5, 0.3109], ["P", "1a", 0.3729, 0, 0.386], ["P", "1b", 0.6948, 0.5, 0.9682], ["H", "1a", 0.1427, 0, 0.8172], ["H", "1b", 0.9172, 0.5, 0.4914]], "relaxed_in": "r²SCAN", "starting_structure": "a calculated one from the Open Quantum Materials Database"}, "ground_state": {"method": "r²SCAN", "program": "dft", "energy_above_hull_meV_per_atom": 11, "magnetic_order": "none"}, "notes_on_the_results": {"notes": ["Every transition is moved up by 0.42 eV, which makes the least direct gap 3.09 eV, as in HSE06. The band gap in HSE06 is 3.06 eV, and without phonons nothing is absorbed between the two.", "The transition across r²SCAN's least direct gap, at Γ, is weak: its Kane energy 2|p|²/m is 0.11 eV, as a mean over polarisations. The first transition at that point whose mean Kane energy is 1 eV or more lies 1.61 eV higher.", "Direct absorption that is under 1 per μm, but can still matter in a thick piece, begins at the least direct gap of 3.09 eV.", "Some polarisation reaches 1 per μm at 3.60 eV, and at 3.95 eV all of them do, a spread of 0.36 eV. The first polarisation lies at 51° from c and the last along a, 59° apart.", "Up to 10 eV, the mean ε₂, smoothed by 0.1 eV, has a peak of 19 at 5.6 eV.", "Sunlight (AM1.5G) offers 1.5 mA/cm² above the band gap of 3.06 eV, of which a film 500 nm thick on a mirror, with no reflection at its front, absorbs 0.4. With only the radiative loss of a perfect absorber with that gap, a film's efficiency would be 1.0%."]}, "run_times": {"this_property": ["HSE06 single point with band energies (8 atoms, 112 k-points, bands at 7 k-points): 10 s on 16 vCPUs (Intel Xeon).", "r²SCAN single point with independent-particle optics (8 atoms, 210 k-points, 105-point k-mesh for the optics, 32 bands, k·p interpolation between the k-points): 21 s on 4 vCPUs (Intel Xeon).", "r²SCAN single point with independent-particle optics (8 atoms, 210 k-points, 1 k-point for the optics, 13 empty bands): 9 s on 4 vCPUs (Intel Xeon).", "Together these used 4.7 vCPU-minutes."]}}